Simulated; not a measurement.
{"formula": "GeTe", "space_group": "Fm-3m", "property": "the electronic and static permittivities, Born charges and optical vibrations at Γ", "method": {"name": "the dielectric response, starting from the crystal as relaxed in r²SCANh", "program": "our DFT code", "as_run": ["Our DFT code calculated the response to a field and the vibrations at Γ by perturbation theory in r²SCANh, for the relaxed crystal."], "in_general": "Perturbation theory gives the electronic permittivity and, except in most magnets, the Born charges. Where it can't take the ground state's functional, another stands in. Harmonic vibrations give the ions' part. Against measurements, r²SCAN's electronic permittivity was typically 5% off (HSE06's 2%), at worst 31% high or 66% low, and the top frequency 3%. Across 120 crystals, r²SCAN's static permittivity was typically 4% off below 20, and 21% above. Our DFT code gives the electrons' response and force constants. A repeat uses VASP. Our own scripts take slopes where runs give only forces or Berry phases, impose symmetry and sum rules, find the modes, and apply Gonze and Lee's formulas.", "caveats": ["At room temperature the crystal is rhombohedral, so a measurement may be of that form and not of this one."]}, "notes": ["Our DFT code calculated the response to a field and the vibrations at Γ by perturbation theory in r²SCANh, for the relaxed crystal."], "caution": "Some of these results are doubtful; see the notes after them.", "structure": {"cell": {"a": 5.964}, "sites": [["Ge", "4a", 0, 0, 0], ["Te", "4b", 0.5, 0.5, 0.5]], "relaxed_in": "r²SCANh", "starting_structure": "a calculated one from the Materials Project"}, "values": {"electronic_permittivity": null, "static_permittivity": null, "refractive_index": null, "birefringence": null, "lowest_optical_vibration_at_Γ_in_cm⁻¹": null, "highest_vibration_at_Γ_without_the_longitudinal_shift_in_cm⁻¹": null, "highest_vibration_at_Γ_with_the_longitudinal_shift_in_cm⁻¹": null}, "notes_on_the_results": {"notes": ["This tool's values are printed only as calculated, and are too unsure to count as results. The response to a field didn't converge with the k-points of our usual mesh, nor with those of a finer one.", "Electronic permittivity ε∞, with the ions held: 58.24. Well below the gap and above the vibrations, the mean gives a refractive index of 7.631.", "Born charges in e, as means over directions: Ge +10.58, Te −10.58.", "The static permittivity is too unsure to count as a result. A vibration at Γ is imaginary, at 131i cm⁻¹, so in r²SCANh the crystal would distort, unless zero-point motion or heat holds it. The ions' response holds only at a minimum. Moving the atoms along the vibration at 131i cm⁻¹ would lower the space group to I4mm, R3m or Imm2, or further, depending on how its components are combined. From the electrons and the real vibrations alone, the static permittivity would be 58.2.", "Optical vibrations at Γ, without the longitudinal shift, in cm⁻¹: 131i* (×3). Those marked * are infrared-active. With the field that a long polar wave brings, the highest frequency in any direction is 146 cm⁻¹."], "on_the_method": {"caveats": ["This tool's values are printed only as calculated, and are too unsure to count as results.", "The static permittivity is too unsure to count as a result. A vibration at Γ is imaginary, at 131i cm⁻¹, so in r²SCANh the crystal would distort, unless zero-point motion or heat holds it."]}}, "run_times": {"this_calculation": ["Our DFT code, r²SCANh DFPT Γ-point phonons with their ground state (2 atoms, 9×9×9 k-mesh): 64 s on 32 vCPUs (AMD EPYC).", "Our DFT code, r²SCANh single point (2 atoms, 5×5×5 k-mesh): 6 s on 16 vCPUs (Intel Xeon).", "Our DFT code, r²SCANh DFPT permittivity and Born charges with their ground state, 2 runs (2 atoms): 9 s (5×5×5 k-mesh) and 26 s (8×8×8 k-mesh) on 16 vCPUs (AMD EPYC).", "Together these used 45 vCPU-minutes."]}}